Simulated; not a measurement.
{"formula": "Ra2LuIrO6", "space_group": "Fm-3m", "property": "plasma frequency and Fermi velocity", "method": {"name": "r²SCAN", "program": "The DFT code and BoltzTraP2 26.3.1", "known_error": "In our tests on 28 metals, its plasma frequencies missed the measured ones by 13% in the median and were mostly too high, most of all in the magnets Fe and FeSn, at 1.7 and 2.6 times the measured."}, "notes": ["BoltzTraP2 interpolated the bands from 328 irreducible k-points. The sums over the Fermi surface are at 300 K, without spin–orbit coupling. The plasma frequency is Drude's, unscreened. All electrons are taken to have one mean free path λ, which isn't calculated. Correlations that make electrons heavier are left out.", "These are the figures of the magnetic order that is given, and can change much with that order.", "The remaining notes are on the crystal's structure and ground state.", "Nearly all the compounds of Ra from which the hull is built are copies of like elements' compounds, so a missing competing phase is likelier than usual.", "Without a U, r²SCAN can turn an insulating oxide or halide with moments into a metal.", "The magnetic orders were compared without spin–orbit coupling, which is strong on Ir, and can change which is lowest.", "r²SCAN can give a metal moments that are too large, or that the real one lacks, and can choose the wrong order."], "caution": "The crystal's structure or ground state is in some doubt; see the notes after the results.", "structure": {"cell": {"a": 8.374}, "sites": [["Ra", "8c", 0.25, 0.25, 0.25], ["Lu", "4a", 0, 0, 0], ["Ir", "4b", 0.5, 0.5, 0.5], ["O", "24e", 0.2629, 0, 0]], "relaxed_in": "r²SCAN", "starting_structure": "a guess, made by putting other elements into another crystal's structure, with its cell estimated from like compounds, by learned potentials and a fit to DFT's volumes"}, "values": {"plasma_frequency_eV": 1.54, "rms_fermi_velocity_1e5_m_per_s": 2.03, "resistivity_times_mean_free_path_1e-16_ohm_m2": 46.7, "spin_polarisation_of_current_percent": -100}, "ground_state": {"method": "r²SCAN", "program": "dft", "energy_above_hull_meV_per_atom": 0, "magnetic_order": "ferromagnetic"}, "notes_on_the_results": {"notes": ["The mean plasma frequency is 0.00 eV for the majority spin and 1.54 eV for the minority spin, which add in squares. In these sums the two spins have 0.00 and 0.32 states per eV and atom. With one relaxation time, the current's spin polarisation is 100%, in favour of the minority spin.", "The remaining notes are on the crystal's structure and ground state.", "The Ir ions lie on a symmetry axis and, by a rough count from the net moment, may have their d level partly filled. Uniform strains that split it led to no clearly lower state, but no run started from a Jahn–Teller distortion that alternates from ion to ion. So r²SCAN could have missed a gap that needs such a distortion, or an order of the orbitals or charges.", "By the formula's charges, its Ir has four 5d electrons, and in an octahedron spin–orbit coupling usually leaves such an ion with no moment (J = 0). So the real crystal may well have no moments on Ir, and no order of them. In our tests K₂OsBr₆ and Ba₂YIrO₆ kept their moments even with the coupling, though both are really non-magnetic (Warzanowski et al., doi:10.1103/PhysRevB.108.125120, 2023; and Hammerath et al., arXiv:1707.06027, 2017)."]}, "run_times": {"this_property": ["r²SCAN single point with band energies, 7 runs (10 atoms, 1,024 k-points, spin-polarised): from 12 s (bands at 29 k-points) to 48 s (bands at 328 k-points) on 16 vCPUs, summing to 2.9 min.", "BoltzTraP2, band interpolation and Boltzmann transport, 4 runs (10 atoms, 3 bands): from 4 s (29 irreducible k-points) to 6 s (328 irreducible k-points) on 4 vCPUs (AMD EPYC), summing to 19 s.", "Together these used 48 vCPU-minutes."]}}